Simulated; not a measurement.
{"formula": "Hf6Co23", "space_group": "Fm-3m", "property": "electric field gradients and quadrupole couplings", "method": {"name": "r²SCAN", "program": "dft", "known_error": "In our tests on 74 crystals, none a known magnet or with a U, 83 quadrupole couplings lay typically 10% from the measured ones, but small ones can be far off, and in four salts with nearly degenerate d orbitals Fe's Mössbauer splittings were mostly 1.6 to 3 times too large."}, "notes": ["The gradients are for atoms at rest. Vzz is the tensor's principal value of largest size. A coupling is the size of eQVzz/h, for the isotope's tabulated quadrupole moment Q (Stone, IAEA, INDC(NDS)-0833, 2021). A site's number counts its element's sites in the structure's order.", "Spin–orbit coupling is left out, which can move the gradients at and beside Hf. In our tests it moved some heavy elements' by next to nothing, and Bi's in Bi₂Se₃ by over half.", "The gradients are those of the magnetic state, whose order, uneven filling of the orbitals or slight distortion can give a site a gradient or an asymmetry that the structure's symmetry forbids. Where it makes a site's atoms differ, the largest is given. An NQR line leaves out the hyperfine field of that order, which would split it.", "The remaining notes are on the crystal's structure and ground state.", "r²SCAN can give a metal moments that are too large, or that the real one lacks, and can choose the wrong order."], "caution": "Some of these results are doubtful; see the notes after them.", "values": {"sites": {"Hf": {"Vzz_1e21_V_per_m2": 14.2, "asymmetry": 0.0, "isotope": "177Hf", "quadrupole_coupling_size_MHz": 1155, "highest_NQR_line_MHz": 247}, "Co1": {"Vzz_1e21_V_per_m2": 0.0}, "Co2": {"Vzz_1e21_V_per_m2": -1.46, "asymmetry": 0.38, "Vzz_axis": "along ⟨100⟩", "isotope": "59Co", "quadrupole_coupling_size_MHz": 14.8, "highest_NQR_line_MHz": 3.13}, "Co3": {"Vzz_1e21_V_per_m2": 1.35, "asymmetry": 0.0, "Vzz_axis": "along ⟨111⟩ (towards a neighbouring Co)", "isotope": "59Co", "quadrupole_coupling_size_MHz": 13.7, "highest_NQR_line_MHz": 2.94}, "Co4": {"Vzz_1e21_V_per_m2": 2.79, "asymmetry": 0.0, "Vzz_axis": "along ⟨111⟩", "isotope": "59Co", "quadrupole_coupling_size_MHz": 28.3, "highest_NQR_line_MHz": 6.06}}}, "structure": {"cell": {"a": 11.414}, "sites": [["Hf", "24e", 0.2902, 0, 0], ["Co", "4a", 0, 0, 0], ["Co", "24d", 0, 0.25, 0.25], ["Co", "32f", 0.1218, 0.1218, 0.1218], ["Co", "32f", 0.3265, 0.3265, 0.3265]], "relaxed_in": "r²SCAN", "starting_structure": "a calculated one from the Materials Project"}, "ground_state": {"method": "r²SCAN", "program": "dft", "energy_above_hull_meV_per_atom": 0, "magnetic_order": "ferromagnetic"}, "notes_on_the_results": {"notes": ["At Co2, a coarser mesh of k-points changes the gradient by 8%.", "At Co3, a coarser mesh of k-points changes the gradient by 7%.", "By Löwdin's projections, Co2's d orbitals hold 7.72 electrons, and dxy + dx²−y² − (dxz + dyz)/2 − dz² is +0.07, with z along the axis of Vzz; Co3's d orbitals hold 7.78 electrons, and dxy + dx²−y² − (dxz + dyz)/2 − dz² is +0.10, with z along the axis of Vzz; Co4's d orbitals hold 7.83 electrons, and dxy + dx²−y² − (dxz + dyz)/2 − dz² is +0.02, with z along the axis of Vzz. These counts move charge from anions to cations, so they compare only between sites with like neighbours, and to about 0.03 electron. A positive imbalance makes Vzz more positive, but uneven p orbitals, which aren't counted, often outweigh it.", "At Hf, a coarser mesh of k-points may change the gradient by up to a quarter, or by 0.04 × 10²¹ V/m² where it is small."]}, "run_times": {"this_property": ["r²SCAN single point with electric field gradients, 2 runs (29 atoms, spin-polarised): 45 s (5×5×5 k-mesh) and 76 s (7×7×7 k-mesh) on 16 vCPUs (AMD EPYC).", "r²SCAN single point (29 atoms, 6×6×6 k-mesh, spin-polarised): 88 s on 16 vCPUs (AMD EPYC).", "Together these used 56 vCPU-minutes."]}}